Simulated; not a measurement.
{"formula": "Sc2(SeO3)3·3H2O", "space_group": "R3c", "property": "Pockels effect", "method": {"name": "r²SCAN perturbation theory for χ⁽²⁾, the Raman tensors, the Born charges and the vibrations at Γ, in a clamped cell at 0 K and at low optical frequency", "program": "The DFT code, with our own scripts for combining those by Veithen, Gonze and Ghosez's formula", "known_error": "In our tests on ten bulk crystals with gaps over 1.5 eV in r²SCAN, a main entry was typically 16% from the measured one and 0.6 to 1.3 times it, but three or four times off against films of AlN and GaN, and other entries were rougher."}, "notes": ["r is in Voigt's notation, with x along a and z along c. Symmetry gives the entries that aren't listed, and all change sign in the inverted crystal.", "Each largest value is over all polarisations of the light and directions of the field. The field's sense, which isn't given, is the one that makes r positive, and its parts' signs follow that.", "A field E changes the refractive index n by −n³rE/2.", "The groups that contain hydrogen are held in one orientation here. In a real crystal such groups often turn or are disordered, which can average their share of the effect away.", "The remaining notes are on the crystal's structure and ground state.", "The gap in r²SCAN is typically 20 to 30% too narrow, by our tests."], "structure": {"cell": {"a": 9.664, "c": 20.813}, "sites": [["Sc", "6a", 0, 0, 0], ["Sc", "6a", 0, 0, 0.2358], ["H", "18b", 0.0307, 0.4457, 0.1075], ["H", "18b", 0.1199, 0.2038, 0.3912], ["Se", "18b", 0.1636, 0.3871, 0.2835], ["O", "18b", 0.0641, 0.1955, 0.4311], ["O", "18b", 0.05, 0.2058, 0.7898], ["O", "18b", 0.1845, 0.4694, 0.7187], ["O", "18b", 0.182, 0.4759, 0.8446]], "relaxed_in": "r²SCAN", "starting_structure": "a measured one from the Crystallography Open Database"}, "values": {"largest_r_pm_per_V": 4.75, "largest_n3r_pm_per_V": 25.8, "largest_n3r_over_the_permittivity_along_the_field_pm_per_V": 3.28, "of_the_largest_r": {"light_polarised": "along c", "field": "along c", "electrons_part_pm_per_V": 1.21, "ions_part_pm_per_V": 3.54, "clamped_permittivity_along_the_field": 7.85, "vibrations_that_give_most": [{"frequency_cm-1": 261, "part_pm_per_V": 2.19, "kinetic_energy": "51% on O and 36% on Sc"}]}, "r_pm_per_V": {"r33": 4.75, "r13": -1.15, "r51": -0.28, "r22": 0.08}, "electrons_parts_pm_per_V": {"r33": 1.21, "r13": -0.36, "r51": -0.35, "r22": 0.1}, "ions_parts_pm_per_V": {"r33": 3.54, "r13": -0.78, "r51": 0.07, "r22": -0.01}, "refractive_indices_for_light_polarised": {"across c": 1.712, "along c": 1.757}}, "ground_state": {"method": "r²SCAN", "program": "dft", "energy_above_hull_meV_per_atom": 0, "magnetic_order": "none"}, "notes_on_the_results": {"notes": ["The electrons' response keeps r²SCAN's own gap, which is about 5.1 eV on its k-mesh, though a mesh can miss the band edges. The cell is clamped, as above its acoustic resonances, so the part that a piezoelectric strain adds is left out.", "The product n³r is largest for about the same light and field as r.", "The ratio of n³r to the clamped permittivity along the field is largest for about the same light and field as r."]}, "run_times": {"this_property": ["r²SCAN DFPT Raman tensors and χ⁽²⁾ with their ground state (46 atoms, 2×2×2 k-mesh, further k-points of its own for the field's response): 1.8 min on 16 vCPUs (Intel Xeon).", "r²SCAN DFPT Γ-point phonons, permittivity and Born charges with their ground state (46 atoms, 3×3×3 k-mesh, further k-points of its own for the field's response): 80 s on 16 vCPUs (AMD EPYC).", "Together these used 51 vCPU-minutes."]}}